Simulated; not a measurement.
{"series": "Core levels after adsorption of NH3 on the bare (100) faces of cubic nitrides and carbides", "what_changes": "the compound", "about": "These values are gathered from the members' own records, and the series may have further members that aren't given here. A pair of members is compared in the methods that have both. The methods disagree on it if two put it in opposite orders, each by more than any stated margin, and it's otherwise too close to tell if one is within that margin. Signs are counted likewise. A percentage is null where the mean size is within the margin. Agreement between methods doesn't show that they're right.", "quantities": [{"quantity": "N 1s binding energy from the Fermi level, in eV", "methods_and_checks": ["Plane-wave PAW DFT in VASP 6.6.1, as the difference of total energies with and without a core hole, corrected on a surface for the hole's periodic images. Each functional takes the same structure, which r²SCAN+rVV10 in our DFT code relaxed, mostly from a learned potential's proposal. Each element's binding energies are tied to one measured line, so the functionals' agreement on their size shows little, and it's their changes between members that test them. The runs have a frozen core, and on our test molecules r²SCAN's 2p shifts of Al, Si, P and S were on average 6 to 7% larger than all-electron PySCF's, by up to 0.6 eV, and some metals' were off by as large a share or more. A small shift whose initial- and final-state parts nearly cancel can be off by a larger one. A member with unlike atoms of an element gives the sort that its note names. Unless the quantity names an element, that atom can be of another element from one member to the next, as the one that binds comes first. Outside metals each face has its own zero, its vacuum level, so a change of binding energy between faces includes that of their potentials, and spectra wouldn't show it as it stands. Members can differ in their site and coverage, and their own records have the known errors."], "members": [{"member": "bare TiN(100)", "note": "1s of N in NH3, bonded to 3 H, and to Ti of the surface; its sort is unchecked against measurements", "r²SCAN": 400.8, "RPBE": 400.67, "PBEsol": 400.68}, {"member": "bare cubic TaN(100), distorted", "note": "1s of N in NH3, bonded to 3 H, and to Ta of the surface; its own record has a doubt; its sort is unchecked against measurements. Here the slab is probably too thin or too distorted, so Ta's lines may be off by 0.8 eV, which can be most of a shift, and others are less sure.", "r²SCAN": 401.12, "RPBE": 400.99, "PBEsol": 400.96}], "agreement": {"margin": 0.1, "all methods": {"on_each_member's_sign": {"agree": 2, "disagree": 0}, "on_each_pair's_order": {"agree": 1, "disagree": 0}}, "RPBE against r²SCAN": {"on_each_member's_sign": {"agree": 2, "disagree": 0}, "on_each_pair's_order": {"agree": 1, "disagree": 0}, "mean_difference": -0.13, "mean_absolute_difference_as_percent_of_the_mean_size": 0.0, "mean_absolute_difference_in_changes_between_members_as_percent_of_their_mean_size": 0.0}, "PBEsol against r²SCAN": {"on_each_member's_sign": {"agree": 2, "disagree": 0}, "on_each_pair's_order": {"agree": 1, "disagree": 0}, "mean_difference": -0.14, "mean_absolute_difference_as_percent_of_the_mean_size": 0.0, "mean_absolute_difference_in_changes_between_members_as_percent_of_their_mean_size": 12.5}}}, {"quantity": "shift from free NH3's N bonded to 3 H, in eV", "methods_and_checks": ["Plane-wave PAW DFT in VASP 6.6.1, as the difference of total energies with and without a core hole, corrected on a surface for the hole's periodic images. Each functional takes the same structure, which r²SCAN+rVV10 in our DFT code relaxed, mostly from a learned potential's proposal. Each element's binding energies are tied to one measured line, so the functionals' agreement on their size shows little, and it's their changes between members that test them. The runs have a frozen core, and on our test molecules r²SCAN's 2p shifts of Al, Si, P and S were on average 6 to 7% larger than all-electron PySCF's, by up to 0.6 eV, and some metals' were off by as large a share or more. A small shift whose initial- and final-state parts nearly cancel can be off by a larger one. A member with unlike atoms of an element gives the sort that its note names. Unless the quantity names an element, that atom can be of another element from one member to the next, as the one that binds comes first. Outside metals each face has its own zero, its vacuum level, so a change of binding energy between faces includes that of their potentials, and spectra wouldn't show it as it stands. Members can differ in their site and coverage, and their own records have the known errors."], "members": [{"member": "bare TiN(100)", "note": "1s of N in NH3, bonded to 3 H, and to Ti of the surface; counted from free NH3's N bonded to 3 H; its sort is unchecked against measurements", "r²SCAN": -2.01, "RPBE": -2.23, "PBEsol": -1.93}, {"member": "bare cubic TaN(100), distorted", "note": "1s of N in NH3, bonded to 3 H, and to Ta of the surface; counted from free NH3's N bonded to 3 H; its own record has a doubt; its sort is unchecked against measurements. Here the slab is probably too thin or too distorted, so Ta's lines may be off by 0.8 eV, which can be most of a shift, and others are less sure.", "r²SCAN": -1.12, "RPBE": -1.35, "PBEsol": -1.07}], "agreement": {"margin": 0.1, "all methods": {"on_each_member's_sign": {"agree": 2, "disagree": 0}, "on_each_pair's_order": {"agree": 1, "disagree": 0}}, "RPBE against r²SCAN": {"on_each_member's_sign": {"agree": 2, "disagree": 0}, "on_each_pair's_order": {"agree": 1, "disagree": 0}, "mean_difference": -0.225, "mean_absolute_difference_as_percent_of_the_mean_size": 14.4, "mean_absolute_difference_in_changes_between_members_as_percent_of_their_mean_size": 1.1}, "PBEsol against r²SCAN": {"on_each_member's_sign": {"agree": 2, "disagree": 0}, "on_each_pair's_order": {"agree": 1, "disagree": 0}, "mean_difference": 0.065, "mean_absolute_difference_as_percent_of_the_mean_size": 4.2, "mean_absolute_difference_in_changes_between_members_as_percent_of_their_mean_size": 3.4}}}, {"quantity": "shift from the substrate's own line, of a surface atom that the species has changed, in eV", "methods_and_checks": ["Plane-wave PAW DFT in VASP 6.6.1, as the difference of total energies with and without a core hole, corrected on a surface for the hole's periodic images. Each functional takes the same structure, which r²SCAN+rVV10 in our DFT code relaxed, mostly from a learned potential's proposal. Each element's binding energies are tied to one measured line, so the functionals' agreement on their size shows little, and it's their changes between members that test them. The runs have a frozen core, and on our test molecules r²SCAN's 2p shifts of Al, Si, P and S were on average 6 to 7% larger than all-electron PySCF's, by up to 0.6 eV, and some metals' were off by as large a share or more. A small shift whose initial- and final-state parts nearly cancel can be off by a larger one. A member with unlike atoms of an element gives the sort that its note names. Unless the quantity names an element, that atom can be of another element from one member to the next, as the one that binds comes first. Outside metals each face has its own zero, its vacuum level, so a change of binding energy between faces includes that of their potentials, and spectra wouldn't show it as it stands. Members can differ in their site and coverage, and their own records have the known errors."], "members": [{"member": "bare TiN(100)", "note": "2p3/2 of surface Ti bonded to 5 N, and to N of the species; its sort is unchecked against measurements", "r²SCAN": 0.15, "RPBE": 0.12, "PBEsol": 0.11}, {"member": "bare cubic TaN(100), distorted", "note": "4f7/2 of surface Ta bonded to 5 N, and to N of the species; its own record has a doubt; its sort is unchecked against measurements. Here the slab is probably too thin or too distorted, so Ta's lines may be off by 0.8 eV, which can be most of a shift, and others are less sure.", "r²SCAN": -0.13, "RPBE": -0.17, "PBEsol": -0.17}], "agreement": {"margin": 0.1, "all methods": {"on_each_member's_sign": {"agree": 2, "disagree": 0}, "on_each_pair's_order": {"agree": 1, "disagree": 0}}, "RPBE against r²SCAN": {"on_each_member's_sign": {"agree": 2, "disagree": 0}, "on_each_pair's_order": {"agree": 1, "disagree": 0}, "mean_difference": -0.035, "mean_absolute_difference_as_percent_of_the_mean_size": 25.0, "mean_absolute_difference_in_changes_between_members_as_percent_of_their_mean_size": 3.6}, "PBEsol against r²SCAN": {"on_each_member's_sign": {"agree": 2, "disagree": 0}, "on_each_pair's_order": {"agree": 1, "disagree": 0}, "mean_difference": -0.04, "mean_absolute_difference_as_percent_of_the_mean_size": 28.6, "mean_absolute_difference_in_changes_between_members_as_percent_of_their_mean_size": 0.0}}}]}